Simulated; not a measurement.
{"formula": "CaMgNi2In4", "space_group": "Amm2", "property": "relaxed structure and formation energy", "method": {"name": "r²SCAN", "program": "dft", "known_error": "On alloys and other crystals with few anions or none in our tests, it missed measured formation enthalpies by 0.05 eV per atom and volumes by 1.5% on average. Its competing phases and elements may have used any of our builds. Put on one zero, their energies agreed within 0.13 meV per atom in nine of ten, but about one magnetic run in fifty ended in another state."}, "notes": ["A learned potential took the relaxation's first steps, and DFT finished it. No distortion of lower symmetry was looked for, except any that an order of spins or orbitals brings, so the crystal may be unstable against one.", "The hull is built from a list of measured and predicted phases of these elements, in the same method. Most of those were relaxed by a learned potential and then loosely by DFT, which in a few left the potential's cell as it was.", "In our tests the cohesive energies of 22 transition metals missed by 0.4 eV per atom on average, and a compound carries its elements' errors in proportion.", "The states at the Fermi level are averaged over about 0.1 eV.", "A label such as Ni1 counts that element's sites, in the structure's order.", "Our list of phases has no other structure of this formula, so none was compared."], "values": {"formation_energy_eV_per_atom": -0.309, "energy_above_hull_meV_per_atom": 51, "cohesive_energy_eV_per_atom": 3.15, "band_gap_eV": 0.0, "states_at_fermi_level_per_eV_per_atom": 0.39, "unenhanced_sommerfeld_coefficient_mJ_per_K2_per_mol_of_atoms": 0.93, "density_g_per_cm3": 6.6, "volume_Å3_per_atom": 20.17, "magnetic_order": "none", "dimensions_of_bonding": 3, "is_polar": true, "nearest_neighbours_Å": {"Ni–In": 2.64, "Mg–Ni": 2.77, "Ca–Ni": 2.83}, "neighbours": {"Ca": "3 Ni (1 at 2.83 and 2 at 3.06 Å) and 10 In (4 at 3.26, 2 at 3.31 and 4 at 3.36 Å)", "Mg": "3 Ni (1 at 2.77 and 2 at 3.10 Å) and 10 In (4 at 3.20, 2 at 3.25 and 4 at 3.34 Å)", "Ni1": "6 In (2 at 2.67 and 4 at 2.73 Å) and 3 Ca (1 at 2.83 and 2 at 3.06 Å)", "Ni2": "6 In (2 at 2.64 and 4 at 2.66 Å) and 3 Mg (1 at 2.77 and 2 at 3.10 Å)", "In1": "3 Ni (1 at 2.64 and 2 at 2.73 Å), 4 In (1 at 3.06 and 3 at 3.07 Å), 2 Mg at 3.20 Å and 3 Ca (1 at 3.31 and 2 at 3.36 Å)", "In2": "3 Ni (2 at 2.66 and 1 at 2.67 Å), 4 In (1 at 2.92, 1 at 3.06 and 2 at 3.07 Å), 3 Mg (1 at 3.25 and 2 at 3.34 Å) and 2 Ca at 3.26 Å"}, "shortest_distances_of_other_pairs_Å": {"Ca–Mg": 3.97}, "lowest_mixture_of_other_formulas": [{"formula": "CaIn2", "space_group": "P6_3/mmc", "share_of_atoms": 0.375, "formation_energy_eV_per_atom": -0.594, "structure_is_from": "the Materials Project"}, {"formula": "MgNiIn", "space_group": "Fddd", "share_of_atoms": 0.375, "formation_energy_eV_per_atom": -0.218, "structure_is_from": "Alexandria"}, {"formula": "NiIn", "space_group": "P6/mmm", "share_of_atoms": 0.25, "formation_energy_eV_per_atom": -0.222, "structure_is_from": "the Materials Project"}], "energy_above_that_mixture_meV_per_atom": 51}, "structure": {"cell": {"a": 7.537, "b": 4.262, "c": 10.046}, "sites": [["Ca", "2a", 0, 0, 0], ["Mg", "2b", 0.5, 0, 0.1245], ["Ni", "2a", 0, 0, 0.2815], ["Ni", "2b", 0.5, 0, 0.8486], ["In", "4c", 0.2038, 0, 0.7086], ["In", "4c", 0.3065, 0, 0.414]], "relaxed_in": "r²SCAN", "before_relaxation": {"source": "a calculated one from the Open Quantum Materials Database", "space_group": "Amm2", "cell": {"a": 7.669, "b": 4.259, "c": 10.142}, "sites": [["Ca", "2a", 0, 0, 0], ["Mg", "2b", 0.5, 0, 0.1205], ["Ni", "2a", 0, 0, 0.2833], ["Ni", "2b", 0.5, 0, 0.8454], ["In", "4c", 0.2042, 0, 0.7068], ["In", "4c", 0.3062, 0, 0.4142]]}}, "notes_on_the_results": {"notes": ["The formation energy is relative to fcc Ca, hcp Mg, ferromagnetic fcc Ni and tetragonal In.", "No lower state came from starting with parallel or opposed spins."]}, "run_times": {"relaxation_and_ground_state": ["The learned potential PET-OMat, first guess at the structure, which DFT may not use (8 atoms): 9 s on 4 vCPUs (AMD EPYC).", "r²SCAN single point, 8 runs (8 atoms): from 12 s (256 k-points, light settings) to 71 s (240 k-points, spin-polarised, light settings) on 4 vCPUs, summing to 5.8 min.", "r²SCAN single point, 4 runs (16 atoms, spin-polarised, light settings): from 15 s (120 k-points) to 20 s (128 k-points) on 16 vCPUs (AMD EPYC), summing to 70 s.", "r²SCAN relaxation, 2 runs (8 atoms): 12 s (240 k-points, 5 steps) and 13 s (540 k-points, 4 steps) on 16 vCPUs (AMD EPYC).", "r²SCAN single point with band energies (8 atoms, 288 k-points, bands at 244 k-points): 15 s on 16 vCPUs (AMD EPYC).", "Together these used 53 vCPU-minutes."]}}